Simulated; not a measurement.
{"formula": "EuPuF6", "space_group": "R-3m", "property": "plasma frequency and Fermi velocity", "method": {"name": "r²SCAN+U (U = 1 eV on Pu)", "program": "The DFT code and BoltzTraP2 26.3.1", "known_error": "In our tests on 28 metals, its plasma frequencies missed the measured ones by 13% in the median and were mostly too high, most of all in the magnets Fe and FeSn, at 1.7 and 2.6 times the measured."}, "notes": ["BoltzTraP2 interpolated the bands from 344 irreducible k-points. The sums over the Fermi surface are at 300 K, without spin–orbit coupling. The plasma frequency is Drude's, unscreened. All electrons are taken to have one mean free path λ, which isn't calculated. Correlations that make electrons heavier are left out.", "In reality an actinide's 5f bands are much changed by spin–orbit coupling and by correlation, which are left out, so these figures are only a rough guide wherever those bands reach the Fermi level.", "These figures depend on the U, and this method can leave a real Mott insulator metallic.", "These are the figures of the magnetic order that is given, and can change much with that order.", "The remaining notes are on the crystal's structure and ground state.", "r²SCAN can make the volume of a compound of divalent Eu 5% too small. It also binds trivalent Eu too weakly, by about 0.6 eV for each Eu atom beyond its usual error, in our test against measurement.", "An order of f orbitals can distort a crystal far more here than it really does.", "r²SCAN+U can choose the wrong magnetic order, or give one to a crystal that really has none."], "caution": "Some of these results are doubtful; see the notes after them.", "structure": {"cell": {"a": 6.313, "c": 16.251}, "sites": [["Eu", "3a", 0, 0, 0], ["Pu", "3b", 0, 0, 0.5], ["F", "18h", 0.1614, 0.8386, 0.5844]], "relaxed_in": "r²SCAN+U (U = 1 eV on Pu)", "starting_structure": "a calculated one from the Alexandria database"}, "values": {"plasma_frequency_eV": 0.48, "rms_fermi_velocity_1e5_m_per_s": 0.42, "resistivity_times_mean_free_path_1e-16_ohm_m2": 92.3, "lowest_plasma_frequency_eV": 0.48, "highest_plasma_frequency_eV": 0.5, "resistivity_times_mean_free_path_along_best_axis_1e-16_ohm_m2": 87.8, "resistivity_times_mean_free_path_along_worst_axis_1e-16_ohm_m2": 94.7, "spin_polarisation_of_current_percent": 100}, "ground_state": {"method": "r²SCAN+U", "program": "dft", "energy_above_hull_meV_per_atom": 121, "magnetic_order": "ferromagnetic"}, "notes_on_the_results": {"notes": ["The plasma frequency is 0.48 eV in the ab plane and 0.50 along c, with a root mean square of 0.48.", "The resistivity times λ is 94.7 × 10⁻¹⁶ Ω m² in the ab plane and 87.8 along c, with a harmonic mean of 92.3.", "The mean plasma frequency is 0.48 eV for the majority spin and 0.00 eV for the minority spin, which add in squares. In these sums the two spins have 1.21 and 0.00 states per eV and atom. With one relaxation time, the current's spin polarisation is 100%, in favour of the majority spin.", "r²SCAN+U puts europium's filled 4f states too high, so the real crystal may be a semiconductor, with no Fermi surface.", "The remaining notes are on the crystal's structure and ground state.", "The crystal's relaxation began in space group Fm-3m with 8 atoms in the primitive cell, and didn't keep that symmetry.", "The ground state's moments on plutonium are the spins alone, without the orbital moments that spin–orbit coupling brings. The real moments on plutonium, and their order, may be quite different, or they may vanish.", "Its Eu has a moment of about 6 μB, which marks it as trivalent, or nearly so. The real trivalent ion has no moment in its ground state, since its orbital moment, which is left out here, cancels its spin. r²SCAN+U also puts its one empty majority-spin 4f level at or just above the Fermi level, which closes any real gap or makes it far too narrow.", "r²SCAN puts europium's filled 4f states too high, which often closes a gap, and then makes its magnetic order unreliable. In that functional the crystal's electrons nearly fill whole bands, so the real one may well be a semiconductor.", "Spin–orbit coupling takes the ground state's density of states at the Fermi level from 1.02 to 0.24 per eV per atom. So large a change may come from a sharp peak, and is then unreliable."]}, "run_times": {"this_property": ["r²SCAN+U single point with band energies, 5 runs (8 atoms, 8×8×8 k-mesh, spin-polarised): from 36 s (bands at 49 k-points) to 84 s (bands at 320 k-points) on 16 vCPUs (Intel Xeon), summing to 4.9 min.", "BoltzTraP2, band interpolation and Boltzmann transport, 3 runs (8 atoms, 2 bands): from 2 s (49 irreducible k-points) to 4 s (344 irreducible k-points) on 4 vCPUs (Intel Xeon), summing to 9 s.", "Together these used 79 vCPU-minutes."]}}